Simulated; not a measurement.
{"formula": "C9H12Cl2N4", "space_group": "P-1", "property": "refractive index and optical absorption", "method": {"name": "r²SCAN+rVV10 by independent particles, moved to HSE06's gap, without excitons, local fields, phonons or spin–orbit coupling", "program": "dft", "known_error": "In our tests on three crystals of molecules or rare-gas atoms the refractive index was 6 to 9% too high, partly because their relaxed cells are denser than the measured ones."}, "notes": ["Local fields, which are strong in a molecule or a molecular ion, would lower the index most along its bonds, and can halve the birefringence.", "The onsets rest on HSE06's gap, which is too narrow in such crystals, and leave out excitons, which lower a real edge and so take back much of that error, or reverse it. In our two tests, that gap lay 0.3 and 0.4 eV above the measured edge of absorption.", "Coordinates of k are in the reciprocal axes of the conventional cell.", "The remaining notes are on the crystal's structure and ground state.", "In a crystal of molecules, the gap in r²SCAN+rVV10 was typically 35 to 45% narrower than by G₀W₀ in our tests."], "values": {"refractive_index_at_long_wavelengths": 1.72, "electronic_permittivity": 2.97, "refractive_index_at_589_nm": 1.75, "refractive_index_at_589_nm_by_polarisation": {"at 34° from b": 1.6, "at 13° from a": 1.78, "at 33° from c": 1.86}, "birefringence_at_long_wavelengths": 0.237, "birefringence_at_589_nm": 0.261, "abbe_number": 33, "onset_of_direct_absorption_at_1_per_μm_eV": 4.78, "onset_above_band_gap_eV": 0.13, "onset_of_direct_absorption_at_10_per_μm_eV": 5.25, "direct_absorption_at_589_nm_per_μm": 0, "efficiency_of_an_ideal_solar_cell_0.5_μm_thick_by_direct_absorption_percent": 0.0}, "structure": {"cell": {"a": 6.445, "b": 7.134, "c": 11.997, "alpha": 86.21, "beta": 78.02, "gamma": 79.91}, "sites": [["C", "2i", 0.0094, 0.2057, 0.3741], ["C", "2i", 0.0195, 0.7388, 0.5144], ["C", "2i", 0.0509, 0.8421, 0.1129], ["C", "2i", 0.1483, 0.861, 0.793], ["C", "2i", 0.1682, 0.8183, 0.6696], ["C", "2i", 0.1826, 0.3694, 0.8279], ["C", "2i", 0.2294, 0.7098, 0.4517], ["C", "2i", 0.2915, 0.1705, 0.7877], ["C", "2i", 0.368, 0.7921, 0.5964], ["H", "2i", 0.0162, 0.798, 0.8448], ["H", "2i", 0.1132, 0.2858, 0.5222], ["H", "2i", 0.1381, 0.5607, 0.0746], ["H", "2i", 0.1675, 0.1884, 0.3189], ["H", "2i", 0.1372, 0.4606, 0.7569], ["H", "2i", 0.2563, 0.038, 0.0829], ["H", "2i", 0.2832, 0.4372, 0.87], ["H", "2i", 0.2968, 0.7964, 0.8211], ["H", "2i", 0.3513, 0.8217, 0.0141], ["H", "2i", 0.3633, 0.1695, 0.697], ["H", "2i", 0.4142, 0.1066, 0.8361], ["H", "2i", 0.5105, 0.8102, 0.6268], ["N", "2i", 0.011, 0.6703, 0.0917], ["N", "2i", 0.112, 0.0637, 0.813], ["N", "2i", 0.228, 0.9081, 0.064], ["N", "2i", 0.3999, 0.7388, 0.4885], ["Cl", "2i", 0.2769, 0.6181, 0.316], ["Cl", "2i", 0.366, 0.3054, 0.1027]], "relaxed_in": "r²SCAN+rVV10", "starting_structure": "a measured one from the Crystallography Open Database"}, "ground_state": {"method": "r²SCAN+rVV10", "program": "dft", "energy_above_hull_meV_per_atom": 218, "magnetic_order": "none"}, "notes_on_the_results": {"notes": ["Every transition is moved up by 1.05 eV, which makes the least direct gap 4.67 eV, as in HSE06. That is also its band gap, to within 0.02 eV.", "The transition across r²SCAN+rVV10's least direct gap, at a point near k = (0.28, 0.33, 0.56), is weak: its Kane energy 2|p|²/m is 0.03 eV, as a mean over polarisations. The first transition at that point whose mean Kane energy is 1 eV or more lies 1.23 eV higher.", "Some polarisation reaches 1 per μm at 4.70 eV, and at 5.18 eV all of them do, a spread of 0.48 eV. The first polarisation lies nearly perpendicular to the ab plane and the last at 27° from b, 87° apart. In between, the strongest absorption falls back to 1.4 per μm, at 4.97 eV.", "Up to 12 eV, the mean ε₂, smoothed by 0.1 eV, has peaks of 2.8 at 6.0 eV, 3.0 at 6.9 eV and 2.7 at 11.6 eV.", "The remaining notes are on the crystal's structure and ground state.", "Its volume ends 6% smaller than in the measured structure from which it began. The calculation leaves out thermal and zero-point expansion."]}, "run_times": {"this_property": ["HSE06 single point with band energies (54 atoms, 12 k-points, bands at 9 k-points): 35 s on 16 vCPUs (AMD EPYC).", "r²SCAN+rVV10 single point with independent-particle optics (54 atoms, 32 k-points, 212 bands, k·p interpolation between the k-points): 36 s on 16 vCPUs (AMD EPYC).", "r²SCAN+rVV10 single point with independent-particle optics (54 atoms, 32 k-points, 1 k-point for the optics, 82 empty bands): 35 s on 16 vCPUs (AMD EPYC).", "Together these used 28 vCPU-minutes."]}}